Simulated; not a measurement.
{"formula": "AgGaS2", "space_group": "I-42d", "property": "point defect", "of": {"defect": "Ag vacancy"}, "method": {"name": "r²SCAN supercell at one k-point, searched from several starting structures in PBEsol, corrected for its size, and set against HSE06's band edges", "program": "VASP 6.6.1, with our DFT code for the band edges and the permittivity, and pydefect 0.10.1 for the correction", "known_error": "This sort of defect wasn't checked systematically, but donors' levels deeper than 0.1 eV were 0.4 eV from measured ones on average, and anion vacancies' 0.6 eV; formation energies were 0.5 eV off for Schottky and Frenkel pairs, nearly all in halides, and a like calculation of neutral oxygen vacancies was 0.8 eV off."}, "notes": ["Charges from +1 to −1 were calculated, in a supercell of 48 atoms whose images lie 10.5 Å apart. There, at one mean-value k-point, away from Γ, VASP relaxed eight defect structures with PBEsol, and then, with r²SCAN, the best at each charge that the defect held. A relaxation stops, often at its first step in the second functional, once it is predicted to gain under 4 meV more in the first or 8 meV in the second, and that gain is counted. One that runs out of steps may have up to 50 meV left. The size correction (after Kumagai and Oba) uses a static permittivity of 9.0 to 9.1 by axis.", "Only the nearest neighbours are listed, so longer bonds may be left out.", "The remaining notes are on the crystal's structure and ground state.", "r²SCAN puts Cu's and Ag's filled d levels too high, so such a compound's gap is typically 0.6 to 1.1 eV too narrow, and can close."], "structure": {"cell": {"a": 5.756, "c": 10.391}, "sites": [["Ag", "4a", 0, 0, 0], ["Ga", "4b", 0, 0, 0.5], ["S", "8d", 0.2893, 0.25, 0.125]], "relaxed_in": "r²SCAN", "starting_structure": "a measured one from the Crystallography Open Database"}, "values": {"host_band_gap_eV": 2.25, "stable_charges": [0, -1], "transition_levels": [{"charges": "0/-1", "above_valence_band_eV": 0.11, "below_conduction_band_eV": 2.14, "kind": "shallow acceptor"}], "formation_energy_with_fermi_level_at_valence_band_top_eV": {"+1": 1.34, "0": 1.01, "-1": 1.12}, "formation_energy_with_fermi_level_in_mid_gap_eV": 0.0, "growth_for_these_energies": {"favours_the_defect": "most", "chemical_potentials_from_elements_at_0_K_eV": {"Ag": -0.5}, "in_equilibrium_with": ["elemental S", "solid Ga₂S₃ from the Materials Project"]}, "opposite_growth": {"chemical_potentials_from_elements_at_0_K_eV": {"Ag": 0.0}, "in_equilibrium_with": ["elemental Ag"], "adds_to_formation_energy_eV": 0.51}}, "ground_state": {"method": "r²SCAN", "program": "our DFT code", "energy_above_hull_meV_per_atom": 0, "magnetic_order": "none"}, "notes_on_the_results": {"notes": ["Aligned by the mean electrostatic potential, HSE06's valence-band top lies 0.49 eV below r²SCAN's, and its conduction-band bottom 0.22 eV above r²SCAN's, whose gap is 1.54 eV with the supercell's settings. Unless it is said below, a deep level stays put while those edges move, so its depth changes by that edge's shift.", "The level (0/−1) is shallow: no deeper state of its hole was found by a search that began in PBEsol, and a hydrogen-like model with a calculated band mass of 0.66 free-electron masses binds it by roughly 0.11 eV. No positive state was found to be stable in the gap (though the crossing (+1/−1) lies only 0.11 eV inside the valence band).", "At a charge of −1, its 4 nearest S (at first 2.56 Å away) move about 0.1 Å inwards.", "At a charge of +1 it or the atoms near it can rearrange, but the best such structure that was found misses being stable by 0.33 eV where it comes nearest: one S atom nearby moves 1.2 Å, and then has 1 S at 2.11 Å, 1 Ga at 2.38 Å and 1 Ag at 2.56 Å, while one other S atom moves 0.7 Å.", "With the Fermi level less than 1.12 eV below the conduction-band bottom its energy is below zero, so it would form until it had pushed the Fermi level back."]}, "run_times": {"this_property": ["Our DFT code, r²SCAN single point (8 atoms, 75 k-points): 6 s on 4 vCPUs (AMD EPYC).", "Our DFT code, HSE06 single point with band energies (8 atoms, 75 k-points, bands at 1 k-point): 32 s on 16 vCPUs (AMD EPYC).", "Our DFT code, r²SCAN single point with band energies (8 atoms, 5×5×5 k-mesh, bands at 4 k-points): 8 s on 4 vCPUs (AMD EPYC).", "Our DFT code, r²SCAN DFPT Γ-point phonons, permittivity and Born charges with their ground state (8 atoms, 5×5×5 k-mesh, further k-points of its own for the field's response): 34 s on 16 vCPUs (AMD EPYC).", "pydefect, finite-size charge corrections, 10 runs: 2 s each on 4 vCPUs (AMD EPYC), summing to 20 s.", "Its runs, timed or not, include those on the perfect crystal, and any on an element, but not those behind its hull of competing phases."]}}